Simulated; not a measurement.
{"formula": "Tl3AmS3", "space_group": "P2_1/m", "property": "electric field gradients and quadrupole couplings", "method": {"name": "r²SCAN+rVV10", "program": "dft", "known_error": "In our tests on 74 crystals, none a known magnet or with a U, 83 quadrupole couplings lay typically 10% from the measured ones, but small ones can be far off, and in four salts with nearly degenerate d orbitals Fe's Mössbauer splittings were mostly 1.6 to 3 times too large."}, "notes": ["The gradients are for atoms at rest. Vzz is the tensor's principal value of largest size. A coupling is the size of eQVzz/h, for the isotope's tabulated quadrupole moment Q (Stone, IAEA, INDC(NDS)-0833, 2021). A site's number counts its element's sites in the structure's order.", "Spin–orbit coupling is left out, which can move the gradients at and beside Tl and Am. In our tests it moved some heavy elements' by next to nothing, and Bi's in Bi₂Se₃ by over half.", "We haven't compared a gradient at Tl1, Tl2 and Tl3 with measurement, so the known error doesn't cover it.", "The gradients are those of the magnetic state, whose order, uneven filling of the orbitals or slight distortion can give a site a gradient or an asymmetry that the structure's symmetry forbids. Where it makes a site's atoms differ, the largest is given. An NQR line leaves out the hyperfine field of that order, which would split it.", "The remaining notes are on the crystal's structure and ground state.", "Nearly all the compounds of Am from which the hull is built are copies of like elements' compounds, so a missing competing phase is likelier than usual.", "A partly filled 5f shell has several states in r²SCAN, and a calculation can end in one that is up to 0.1 eV per atom above the lowest, with another gap and another ranking of the magnetic orders. In our tests against measurement, r²SCAN bound trivalent americium too weakly, by about 0.8 eV for each Am atom, and tetravalent by 0.4. So it can make americium divalent where it really isn't.", "The ground state's moments on americium are the spins alone, without the orbital moments that spin–orbit coupling brings. In trivalent americium, the usual kind, the orbital moment cancels the spin, so americium may really have no moment.", "r²SCAN puts the filled 5f levels of americium too high and the empty ones too low, which can close a gap, and then makes its magnetic order unreliable.", "r²SCAN+rVV10 can give a metal moments that are too large, or that the real one lacks, and can choose the wrong order."], "caution": "Some of these results are doubtful; see the notes after them.", "values": {"sites": {"Tl1": {"Vzz_1e21_V_per_m2": -5.88, "asymmetry": 0.92}, "Tl2": {"Vzz_1e21_V_per_m2": -11.1, "asymmetry": 0.26}, "Tl3": {"Vzz_1e21_V_per_m2": -9.35, "asymmetry": 0.33}, "Am": {"Vzz_1e21_V_per_m2": null}, "S1": {"Vzz_1e21_V_per_m2": 5.14, "asymmetry": 0.39, "Vzz_axis": "along c (towards a neighbouring Tl)", "isotope": "33S", "quadrupole_coupling_size_MHz": 8.63, "highest_NQR_line_MHz": 4.42}, "S2": {"Vzz_1e21_V_per_m2": -5.36, "asymmetry": 0.03, "Vzz_axis": "along c (towards a neighbouring Am)", "isotope": "33S", "quadrupole_coupling_size_MHz": 9.0, "highest_NQR_line_MHz": 4.5}, "S3": {"Vzz_1e21_V_per_m2": 1.77, "asymmetry": 0.85, "Vzz_axis": "at 55° to its shortest bond (to Am)", "isotope": "33S", "quadrupole_coupling_size_MHz": 2.97, "highest_NQR_line_MHz": 1.65}}}, "structure": {"cell": {"a": 8.516, "b": 4.103, "c": 11.742, "beta": 96.66}, "sites": [["Tl", "2e", 0.1089, 0.25, 0.3538], ["Tl", "2e", 0.1745, 0.25, 0.857], ["Tl", "2e", 0.6621, 0.25, 0.8818], ["Am", "2e", 0.615, 0.25, 0.3824], ["S", "2e", 0.1644, 0.25, 0.6057], ["S", "2e", 0.5829, 0.25, 0.1453], ["S", "2e", 0.6058, 0.25, 0.6176]], "relaxed_in": "r²SCAN+rVV10", "starting_structure": "a guess, made by putting other elements into another crystal's structure, with its cell estimated from like compounds, by learned potentials and a fit to DFT's volumes"}, "ground_state": {"method": "r²SCAN+rVV10", "program": "dft", "energy_above_hull_meV_per_atom": 4, "magnetic_order": "ferromagnetic", "kind_of_order_is_decided_in_this_method": false}, "notes_on_the_results": {"notes": ["In 10²¹ V/m², Vzz comes out as +9.22 (asymmetry 0.64) at Am. That isn't given as a value, since the f shell may be partly filled, and this calculation can't be relied on for which of its orbitals are filled.", "By Löwdin's projections, S1's p orbital along the axis of Vzz holds 1.45 electrons, and the two across it 1.56 each on average; S2's p orbital along the axis of Vzz holds 1.61 electrons, and the two across it 1.49 each on average; S3's p orbital along the axis of Vzz holds 1.49 electrons, and the two across it 1.53 each on average. These counts move charge from anions to cations, so they compare only between sites with like neighbours, and to about 0.03 electron. In our tests an imbalance of under 0.2 electron followed the gradient poorly.", "At Tl1, Tl2 and Tl3, a coarser mesh of k-points may change the gradient by up to a quarter, or by 0.04 × 10²¹ V/m² where it is small.", "Where the asymmetry is near 1, Vzz's sign and axis say little.", "The remaining notes are on the crystal's structure and ground state.", "The magnetic order is undecided, since the lowest states are too close to rank with confidence."]}, "run_times": {"this_property": ["r²SCAN+rVV10 single point with electric field gradients, 2 runs (14 atoms, spin-polarised): 95 s (240 k-points) and 5.6 min (480 k-points) on 16 vCPUs.", "r²SCAN+rVV10 single point (14 atoms, 240 k-points, spin-polarised): 2.1 min on 16 vCPUs (Intel Xeon).", "Together these used 2.5 vCPU-hours."]}}